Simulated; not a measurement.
{"formula": "MnNi4Ga", "space_group": "C2/m", "property": "plasma frequency and Fermi velocity", "method": {"name": "r²SCAN", "program": "The DFT code and BoltzTraP2 26.3.1", "known_error": "In our tests on 28 metals, its plasma frequencies missed the measured ones by 13% in the median and were mostly too high, most of all in the magnets Fe and FeSn, at 1.7 and 2.6 times the measured."}, "notes": ["BoltzTraP2 interpolated the bands from 3260 irreducible k-points. The sums over the Fermi surface are at 300 K, without spin–orbit coupling. The plasma frequency is Drude's, unscreened. All electrons are taken to have one mean free path λ, which isn't calculated. Correlations that make electrons heavier are left out.", "These are the figures of the magnetic order that is given, and can change much with that order.", "The remaining notes are on the crystal's structure and ground state.", "r²SCAN can give a metal moments that are too large, or that the real one lacks, and can choose the wrong order."], "structure": {"cell": {"a": 4.283, "b": 7.699, "c": 4.287, "beta": 105.47}, "sites": [["Mn", "2a", 0, 0, 0], ["Ni", "4g", 0, 0.3328, 0], ["Ni", "4h", 0, 0.1675, 0.5], ["Ga", "2d", 0, 0.5, 0.5]], "relaxed_in": "r²SCAN", "starting_structure": "a calculated one from the Alexandria database"}, "values": {"plasma_frequency_eV": 3.27, "rms_fermi_velocity_1e5_m_per_s": 2.67, "resistivity_times_mean_free_path_1e-16_ohm_m2": 13.1, "lowest_plasma_frequency_eV": 2.31, "highest_plasma_frequency_eV": 3.76, "resistivity_times_mean_free_path_along_best_axis_1e-16_ohm_m2": 10.0, "resistivity_times_mean_free_path_along_worst_axis_1e-16_ohm_m2": 24.3}, "ground_state": {"method": "r²SCAN", "program": "dft", "energy_above_hull_meV_per_atom": 79, "magnetic_order": "antiferromagnetic"}, "notes_on_the_results": {"notes": ["The plasma frequency is 3.76 eV at 3° from the normal to the ab plane, 3.53 at 3° from a and 2.31 along b, with a root mean square of 3.27. On their own k-mesh, these sums have 0.65 states per eV and atom at the Fermi level.", "The resistivity times λ is 10.0 × 10⁻¹⁶ Ω m² at 16° from [101], 11.5 at 16° from [10−1] and 24.3 along b, with a harmonic mean of 13.1."]}, "run_times": {"this_property": ["r²SCAN single point with band energies, 17 runs (12 atoms, 672 k-points, spin-polarised): from 25 s (bands at 227 k-points) to 1.9 min (bands at 408 k-points) on 16 vCPUs, summing to 18 min.", "BoltzTraP2, band interpolation and Boltzmann transport, 3 runs (12 atoms, 20 bands): from 7 s (178 irreducible k-points) to 16 s (1,162 irreducible k-points) on 4 vCPUs, summing to 31 s.", "BoltzTraP2, band interpolation and Boltzmann transport (12 atoms, 20 bands, 3,260 irreducible k-points): 39 s on 32 vCPUs (AMD EPYC).", "Together these used 5.1 vCPU-hours."]}}